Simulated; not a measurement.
{"formula": "Tb3Cu3Sb4", "space_group": "I-43d", "property": "surface energy and band edges", "of": {"face": "(1 1 0)", "termination": "half a plane of TbCu, with Sb at 0.63 Å beneath it as cut"}, "method": {"name": "r²SCAN on a slab, with HSE06 for the band edges that are marked so", "program": "our DFT code", "known_error": "In our tests on ten faces, ionisation energies were on average 0.4 eV off in HSE06 and 0.8 in r²SCAN, and up to 1.1 and 1.7 too low (MgO), and seven faces' affinities 0.3 and 0.4 eV off on average, and up to 0.9 and 1.2; the surface energy is untested."}, "notes": ["The band edges are the crystal's own, and leave out the face's states in the gap.", "The cut leaves half of one plane on each side, and a face that ends in a whole plane can have very different values.", "The cut breaks 18.6 Tb–Sb (3.26 to 3.36 Å) and 6.2 Cu–Sb (2.65 Å) bonds per nm², besides 9.3 Tb–Cu (2.93 Å) contacts, for the two new faces together.", "The band edges leave out the 4f levels of Tb, which may really lie in the gap and set the ionisation energy or the affinity.", "The slab is bare and stoichiometric. A learned potential (PET-OMat) chose its cut and starting positions, from which r²SCAN relaxed it, with its middle held. A reconstruction may have been missed.", "The remaining notes are on the crystal's structure and ground state.", "Tb is calculated as trivalent, with its 4f electrons held in the core, so their moment and levels are left out. Its PAW file is pslibrary's, regenerated with an added f projector that was set by agreement with VASP.", "With spin–orbit coupling a gap in r²SCAN is usually too narrow, so it needn't be nearer the real one than the gap without.", "The ground state's values with spin–orbit coupling are our DFT code's without it, plus the changes that VASP finds in r²SCAN, since our DFT code can't add it with our PAW files that hold 4f electrons in the core."], "caution": "The crystal's structure or ground state is in some doubt; see the notes after the results.", "structure": {"cell": {"a": 9.564}, "sites": [["Tb", "12a", 0.375, 0, 0.25], ["Cu", "12b", 0.875, 0, 0.25], ["Sb", "16c", 0.0787, 0.0787, 0.0787]], "relaxed_in": "r²SCAN", "starting_structure": "a calculated one from the Materials Project", "slab": {"atoms": 120, "thickness_A": 20.3, "surface_cell": {"a": 9.56, "b": 13.53, "gamma": 90.0}}}, "values": {"surface_energy_J_per_m2": 1.1, "ionisation_energy_eV": 3.84, "electron_affinity_eV": 3.43, "ionisation_energy_hse06_eV": 3.92, "electron_affinity_hse06_eV": 3.34, "gap_at_face_eV": 0.02, "filled_surface_states_above_valence_top_eV": 0.4, "tensile_surface_stress_averaged_over_directions_N_per_m": 0.5, "outer_atoms_move_out_from_slab_middle_A": {"Tb": -0.38, "Cu": -0.27}}, "ground_state": {"method": "r²SCAN", "program": "our DFT code", "energy_above_hull_meV_per_atom": 0, "magnetic_order_without_4f_moments": "none"}, "notes_on_the_results": {"notes": ["The values leave out spin–orbit coupling, which takes the crystal's gap from 0.41 to 0.31 eV, and can move both band edges.", "Another cut of this face gives 1.14 J/m².", "The remaining notes are on the crystal's structure and ground state.", "The ground state's band edges weren't searched for again with spin–orbit coupling, so its gap with that may be too wide.", "Without spin–orbit coupling, a narrow gap in r²SCAN of a compound of Sb, Te, Hg or Tl can be too wide as well as too narrow."]}, "run_times": {"this_property": ["The learned potential PET-OMat, first guess at the structure, which DFT may not use (20 atoms): 7 s on 4 vCPUs (Intel Xeon).", "The learned potential PET-OMat, screening and relaxations of candidate slabs, 3 runs (at most 128 atoms): from 71 s (1 face) to 2.9 min (7 faces) on 16 vCPUs (Intel Xeon), summing to 5.4 min.", "Our DFT code, r²SCAN single point, 28 runs: from 30 s (60 atoms, 9 k-points, cell with vacuum) to 20 min (100 atoms, 28 k-points, cell with vacuum) on 16 vCPUs, summing to 2.5 h.", "Our DFT code, r²SCAN single point, 4 runs: from 38 s (40 atoms, 4 k-points, cell with vacuum) to 1.9 min (20 atoms, 108 k-points) on 4 vCPUs (AMD EPYC), summing to 5.4 min.", "Our DFT code, r²SCAN relaxation in a fixed cell, 13 runs (cell with vacuum): from 28 s (40 atoms, 9 k-points, 5 steps) to 12 min (100 atoms, 15 k-points, 7 steps) on 16 vCPUs, summing to 50 min.", "Our DFT code, HSE06 single point with band energies (20 atoms, 32 k-points, bands at 1 k-point): 3.0 min on 16 vCPUs (AMD EPYC).", "Our DFT code, r²SCAN single point with band energies, 2 runs (20 atoms, bands at 1 k-point): 20 s (32 k-points) and 28 s (4×4×4 k-mesh) on 4 vCPUs (AMD EPYC).", "Our DFT code, r²SCAN single point with band energies, 4 runs (cell with vacuum): from 3.3 min (60 atoms, 16 k-points, bands at 20 k-points) to 19 min (100 atoms, 36 k-points, bands at 12 k-points) on 16 vCPUs, summing to 37 min.", "Our DFT code, HSE06 single point, 3 runs (cell with vacuum): from 99 min (60 atoms, 6 k-points) to 4.3 h (60 atoms, 9 k-points) on 32 vCPUs (Intel Xeon), summing to 8.5 h.", "Our DFT code, HSE06 single point (40 atoms, 4 k-points, cell with vacuum): 42 min on 16 vCPUs (AMD EPYC).", "Our DFT code, HSE06 single point, unfinished (60 atoms, 9 k-points, cell with vacuum): 5.0 h on 32 vCPUs (Intel Xeon).", "Together these used 510 vCPU-hours.", "These runs were for 8 cuts of its faces together."]}}